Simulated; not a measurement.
{"formula": "Sr3Ni4Sn4", "space_group": "Immm", "property": "orbital make-up of the electronic states", "method": {"name": "r²SCAN, with Löwdin's projections of the states", "program": "our DFT code", "known_error": "In our tests on 61 crystals, our DFT code and VASP agreed within 0.05 eV on a centre and 1 point on a share nine times in ten, but another choice of orbitals often changes a share by 10 to 60% of itself, and typically moves a centre by 0.1 eV, or by 0.3 for an early metal's d and 0.7 for a metal's p."}, "notes": ["Our DFT code projects the states on free atoms' orbitals, made orthogonal by Löwdin's method, and our own script averages over energy, so counts and shares are approximate.", "A shell's centre is the mean energy of the middle 80% of its filled states, over all its element's atoms, and its marks are the means around their 10% and 90% points. Its count includes its share of the bonds, so a formally empty shell has one too.", "Energies are from the Fermi level, and states are counted down to −12 eV, or −17 for Sn 5s and Sn 5p. A shell may have gaps between its marks, so its centre is a mean and needn't be a level. Weight in a distant band can pull a mark far out, and the centre too.", "Densities of states are of both spins, and are converged to about 5%, except beside narrow peaks and in dips. Those at the Fermi level are averaged over about 0.1 eV, so beside a steep edge they take in its tail.", "The rest of the states lies in shells that aren't named, such as most elements' outer s, or in no orbital, as between the atoms. Most metals' empty p shells aren't projected on, so their neighbours' counts and shares take in part of that weight.", "The empty d shell of Sr is projected on for the shares, and not for the counts.", "The d shell of Sr is wide enough to take in part of the neighbours' states, so its weight at the Fermi level can be too high.", "These states are calculated without spin–orbit coupling, which would split Sn 5p."], "caution": "The crystal's structure or ground state is in some doubt; see the notes after the results.", "values": {"filled_shells": {"Ni 3d": {"electrons_per_atom": 9.0, "centre_eV": -1.46, "lower_mark_eV": -2.5, "upper_mark_eV": -0.7}, "Sn 5s": {"electrons_per_atom": 1.6, "centre_eV": -7.53, "lower_mark_eV": -8.8, "upper_mark_eV": -3.9}, "Sn 5p": {"electrons_per_atom": 3.4, "centre_eV": -2.4, "lower_mark_eV": -4.4, "upper_mark_eV": -0.4}}, "states_at_the_fermi_level_per_eV_per_atom": 0.66, "mean_states_per_eV_per_atom_in_ranges_from_the_fermi_level": {"−1.5 to 0 eV": 1.62, "−0.3 to 0 eV": 0.75, "0 to 0.3 eV": 0.61, "0 to 1.5 eV": 0.47}, "shares_at_the_fermi_level_percent": {"Ni 3d": 40, "Sn 5p": 34, "Sr 4d": 18, "Sn 5s": 2, "the rest": 6}, "states_at_the_fermi_level_per_eV_per_atom_of_its_element": {"Sr 4d": 0.43, "Ni 3d": 0.73, "Sn 5s": 0.031, "Sn 5p": 0.62}}, "structure": {"cell": {"a": 4.443, "b": 4.595, "c": 25.491}, "sites": [["Sr", "2a", 0, 0, 0], ["Sr", "4j", 0.5, 0, 0.1521], ["Ni", "4i", 0, 0, 0.2474], ["Ni", "4j", 0.5, 0, 0.3969], ["Sn", "4i", 0, 0, 0.4435], ["Sn", "4j", 0.5, 0, 0.2967]], "relaxed_in": "r²SCAN", "starting_structure": "a guess, made by putting other elements into a known structure and scaling its cell"}, "ground_state": {"method": "r²SCAN", "program": "our DFT code", "energy_above_hull_meV_per_atom": 92, "magnetic_order": "none"}, "notes_on_the_results": {"notes": ["Within 1.5 eV of the Fermi level the density of states, per eV and atom and averaged over about 0.1 eV, is highest (3.60) at −1.20 eV. It stays above half of that from −1.63 to −1.02 eV, which reaches beyond those 1.5 eV. Within 1.5 eV of the Fermi level it is lowest (0.36) at +1.45 eV.", "The remaining notes are on the crystal's structure and ground state.", "Another structure of this formula, one from Alexandria in space group I-43m, lies 42 meV per atom below the crystal."]}, "run_times": {"this_property": ["Our DFT code, r²SCAN single point with density of states, 2 runs (11 atoms, 8×8×8 k-mesh, 15×15×15 k-mesh for the density of states): 2.0 to 2.8 min each on 16 vCPUs (Intel Xeon).", "Of these, the runs added for the analysis of the shells (methods run: r²SCAN) used 44 vCPU-minutes.", "Of these, the runs added for the analysis of the Fermi level (methods run: r²SCAN) used 33 vCPU-minutes.", "A calculation may also rest on runs that weren't added for it."]}}